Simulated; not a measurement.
{"formula": "Ba2SiO4", "space_group": "Pnma", "property": "a U for most anions' p and metals' d shells, and the gap", "method": {"name": "ACBN0, starting from the crystal as relaxed in r²SCAN", "program": "Octopus 16.4; Quantum ESPRESSO 7.5", "run_in": "PBEsol+U by ACBN0", "as_run": ["Octopus calculated a U, less its J, for each shell below, from its own orbitals and occupations by ACBN0, self-consistently in PBEsol, without spin or spin–orbit coupling and with no atom moved."], "by_quantity": ["band gap: PBEsol with ACBN0's U's"], "in_general": "ACBN0 gives most anions' p shells and most metals' filled or filling d shells a U, from their Hartree–Fock energy, self-consistently in PBEsol without spin–orbit coupling. Its orbitals aren't orthogonalised, which can change gaps by 1 eV. A magnet starts from its ground state's order, and its orbitals' states aren't searched. On 67 crystals, four magnetic, our tests missed measured gaps by 0.5 eV on average, and by up to 2.4. Octopus calculates the U's and the bands, and Quantum ESPRESSO checks the gap with the same U's. Our own scripts read the gaps from them."}, "notes": ["Octopus calculated a U, less its J, for each shell below, from its own orbitals and occupations by ACBN0, self-consistently in PBEsol, without spin or spin–orbit coupling and with no atom moved.", "The band edges were sought on the k-mesh, and at the ground state's own edges and nearest valleys."], "structure": {"cell": {"a": 7.521, "b": 5.802, "c": 10.257}, "sites": [["Ba", "4c", 0.0086, 0.25, 0.1943], ["Ba", "4c", 0.3389, 0.25, 0.9155], ["Si", "4c", 0.272, 0.25, 0.5794], ["O", "4c", 0.194, 0.25, 0.4291], ["O", "4c", 0.4886, 0.25, 0.584], ["O", "8d", 0.1929, 0.0189, 0.6499]], "relaxed_in": "r²SCAN", "starting_structure": "a calculated one from the Materials Project"}, "values": {"band_gap_by_ACBN0_in_eV": 6.99, "mean_U_of_the_most_electronegative_anion's_p_shell_by_ACBN0_in_eV": 7.0}, "notes_on_the_results": {"notes": ["Hubbard U: O1 2p 6.94, O2 2p 7.17 and O3 2p 7.00 eV. No other shell gets one. A state counts towards a U by its share on that shell, so the U is smaller, often by half, where the shell's band mixes with another.", "Band gap: those U's give 6.99 eV (Quantum ESPRESSO, which checks it, gives 6.92 eV). It is indirect, and the least direct one is 7.01 eV. In plain PBEsol, on the same structure, the gap is 4.73 eV."]}, "run_times": {"this_calculation": ["Octopus, PBEsol ACBN0 self-consistent DFT+U ground state with a second run without U (28 atoms, 16 k-points, 34×44×60 real-space grid): 43 min on 16 vCPUs (AMD EPYC)."]}}